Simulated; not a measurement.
{"formula": "AgC3O2N4H3", "space_group": "P-1", "property": "band gap under pressure", "method": {"name": "r²SCAN+rVV10, from cells of slightly less and more volume with the shape and atoms relaxed, at 0 K", "program": "dft", "known_error": "In our tests of r²SCAN on nine mostly stiff crystals without moments, the gap's dE/d ln V was on average 1.0 eV from the measured one and its dE/dP 7 meV per GPa, though a soft crystal's error per GPa can be many times that."}, "notes": ["Its molecules, chains or layers are only weakly bound to one another, so the modulus, and any slope per GPa, is rough.", "The remaining notes are on the crystal's structure and ground state.", "r²SCAN+rVV10 puts Cu's and Ag's filled d levels too high, so such a compound's gap is typically 0.6 to 1.1 eV too narrow, and can close."], "structure": {"cell": {"a": 4.994, "b": 7.522, "c": 8.178, "alpha": 110.29, "beta": 100.75, "gamma": 105.26}, "sites": [["Ag", "2i", 0.1118, 0.3371, 0.4572], ["C", "2i", 0.2789, 0.7467, 0.2771], ["C", "2i", 0.3337, 0.6672, 0.8555], ["C", "2i", 0.4525, 0.2267, 0.9501], ["O", "2i", 0.1105, 0.7125, 0.8286], ["O", "2i", 0.4091, 0.5454, 0.7408], ["N", "2i", 0.1611, 0.8622, 0.3782], ["N", "2i", 0.2213, 1.031, 0.3455], ["N", "2i", 0.3675, 1.0204, 0.2302], ["N", "2i", 0.408, 0.8433, 0.1869], ["H", "2i", 0.2782, 0.5991, 0.2662], ["H", "2i", 0.284, 0.0951, 0.9428], ["H", "2i", 0.351, 0.3264, 0.9171]], "relaxed_in": "r²SCAN+rVV10", "starting_structure": "a measured one from the Crystallography Open Database"}, "values": {"gap_slope_with_pressure_meV_per_GPa": -68.2, "gap_slope_with_log_volume_eV": 1.37, "least_direct_gap_slope_with_log_volume_eV": 1.24, "hydrostatic_bulk_modulus_GPa": 20.1}, "ground_state": {"method": "r²SCAN+rVV10", "program": "dft", "energy_above_hull_meV_per_atom": 324, "band_gap_eV": 3.28, "magnetic_order": "none"}, "notes_on_the_results": {"notes": ["With 2% less and more volume (steps of 0.02 in ln V), and the shape and atoms relaxed, the pressure changes by +0.45 and −0.36 GPa, which is a bulk modulus of 20.1 GPa. Each 1% of volume changes a by 0.99%, b by −0.01% and c by 0.06%, and the angles too.", "The r²SCAN+rVV10 gap changes by −27 meV when squeezed and by +27 meV when stretched, so dE/d ln V is 1.37 eV and dE/dP is −68.2 meV per GPa.", "The least direct gap changes by −25 meV when squeezed and by +25 meV when stretched, so its dE/d ln V is 1.24 eV and its dE/dP is −61.4 meV per GPa."]}, "run_times": {"this_property": ["r²SCAN+rVV10 relaxation in a fixed cell, 11 runs (26 atoms, 200 k-points): from 18 s (1 step) to 79 s (10 steps) on 16 vCPUs (AMD EPYC), summing to 9.5 min.", "r²SCAN+rVV10 single point with band energies, 3 runs (26 atoms, 45 k-points, bands at 77 k-points): 10 to 12 s each on 16 vCPUs (AMD EPYC), summing to 33 s.", "Together these used 2.7 vCPU-hours."]}}